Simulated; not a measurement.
{"formula": "CrRuIr2", "space_group": "Pmm2", "property": "orbital make-up of the electronic states", "method": {"name": "r²SCAN, with Löwdin's projections of the states", "program": "our DFT code", "known_error": "In our tests on 61 crystals, our DFT code and VASP agreed within 0.05 eV on a centre and 1 point on a share nine times in ten, but another choice of orbitals often changes a share by 10 to 60% of itself, and typically moves a centre by 0.1 eV, or by 0.3 for an early metal's d and 0.7 for a metal's p."}, "notes": ["Our DFT code projects the states on free atoms' orbitals, made orthogonal by Löwdin's method, and our own script averages over energy, so counts and shares are approximate.", "A shell's centre is the mean energy of the middle 80% of its filled states, over all its element's atoms, and its marks are the means around their 10% and 90% points. Its count includes its share of the bonds, so a formally empty shell has one too.", "Energies are from the Fermi level, and states are counted down to −12 eV, or −17 for Cr 3d. A shell may have gaps between its marks, so its centre is a mean and needn't be a level. Weight in a distant band can pull a mark far out, and the centre too.", "Densities of states are of both spins, and are converged to about 5%, except beside narrow peaks and in dips. Those at the Fermi level are averaged over about 0.1 eV, so beside a steep edge they take in its tail.", "The rest of the states lies in shells that aren't named, such as most elements' outer s, or in no orbital, as between the atoms. Most metals' empty p shells aren't projected on, so their neighbours' counts and shares take in part of that weight.", "These states are calculated without spin–orbit coupling, which would split Ir 5d.", "The remaining notes are on the crystal's structure and ground state.", "r²SCAN puts the magnetic metals Cr, Fe and Co too low in energy beside many of their compounds, so one that has been made can seem unstable, most of all where that element is among its competing phases.", "r²SCAN can give a metal moments that are too large, or that the real one lacks, and can choose the wrong order."], "structure": {"cell": {"a": 2.705, "b": 4.314, "c": 4.664}, "sites": [["Cr", "1a", 0, 0, 0], ["Ru", "1b", 0, 0.5, 0.3311], ["Ir", "1c", 0.5, 0, 0.4928], ["Ir", "1d", 0.5, 0.5, 0.8339]], "relaxed_in": "r²SCAN", "starting_structure": "a calculated one from the Alexandria database"}, "values": {"filled_shells": {"Cr 3d": {"electrons_per_atom": 5.0, "centre_eV": -2.27, "lower_mark_eV": -5.3, "upper_mark_eV": -0.6}, "Ru 4d": {"electrons_per_atom": 7.2, "centre_eV": -3.38, "lower_mark_eV": -6.3, "upper_mark_eV": -0.9}, "Ir 5d": {"electrons_per_atom": 7.8, "centre_eV": -3.76, "lower_mark_eV": -6.2, "upper_mark_eV": -1.1}}, "states_at_the_fermi_level_per_eV_per_atom": 0.55, "mean_states_per_eV_per_atom_in_ranges_from_the_fermi_level": {"−1.5 to 0 eV": 1.0, "−0.3 to 0 eV": 0.54, "0 to 0.3 eV": 0.56, "0 to 1.5 eV": 0.95}, "shares_at_the_fermi_level_percent": {"Ir 5d": 40, "Ru 4d": 27, "Cr 3d": 24, "the rest": 10}, "states_at_the_fermi_level_per_eV_per_atom_of_its_element": {"Cr 3d": 0.52, "Ru 4d": 0.58, "Ir 5d": 0.44}}, "ground_state": {"method": "r²SCAN", "program": "our DFT code", "energy_above_hull_meV_per_atom": 2, "magnetic_order": "antiferromagnetic"}, "notes_on_the_results": {"notes": ["Within 1.5 eV of the Fermi level the density of states, per eV and atom and averaged over about 0.1 eV, is highest (1.37) at −0.85 eV. Within 1.5 eV of the Fermi level it is lowest (0.53) at −0.15 eV."]}, "run_times": {"this_property": ["Our DFT code, r²SCAN single point with density of states (8 atoms, 8×8×8 k-mesh, 2,940-point k-mesh for the density of states, spin-polarised): 51 s on 16 vCPUs (AMD EPYC)."]}}